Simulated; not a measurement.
{"formula": "Mg2ZrS4", "space_group": "Cmcm", "property": "orbital make-up of the electronic states", "method": {"name": "r²SCAN, with Löwdin's projections of the states", "program": "our DFT code", "known_error": "In our tests on 61 crystals, our DFT code and VASP agreed within 0.05 eV on a centre and 1 point on a share nine times in ten, but another choice of orbitals often changes a share by 10 to 60% of itself, and typically moves a centre by 0.1 eV, or by 0.3 for an early metal's d and 0.7 for a metal's p."}, "notes": ["Our DFT code projects the states on free atoms' orbitals, made orthogonal by Löwdin's method, and our own script averages over energy, so counts and shares are approximate.", "A shell's centre is the mean energy of the middle 80% of its filled states, over all its element's atoms, and its marks are the means around their 10% and 90% points. Its count includes its share of the bonds, so a formally empty shell has one too.", "Energies are from the valence-band top, and states are counted down to −17 eV. A shell may have gaps between its marks, so its centre is a mean and needn't be a level. Weight in a distant band can pull a mark far out, and the centre too.", "The shares of the highest filled and the lowest empty state are means over any states that are degenerate with them. Those within 0.3 eV can differ, since a flatter band nearby can outweigh that state.", "The rest of the states lies in shells that aren't named, such as most elements' outer s, or in no orbital, as between the atoms. Most metals' empty p shells aren't projected on, so their neighbours' counts and shares take in part of that weight."], "values": {"filled_shells": {"Zr 4d": {"electrons_per_atom": 2.5, "centre_eV": null, "lower_mark_eV": null, "upper_mark_eV": -1.6}, "S 3p": {"electrons_per_atom": 5.1, "centre_eV": -2.79, "lower_mark_eV": -4.8, "upper_mark_eV": -1.1}}, "shares_within_0.3_eV_of_the_valence_band_top_percent": {"S 3p": 96, "Zr 4d": 2, "the rest": 2}, "shares_within_0.3_eV_of_the_conduction_band_bottom_percent": {"Zr 4d": 67, "S 3p": 18, "the rest": 15}, "shares_of_the_highest_filled_state_percent": {"S 3p": 95, "Zr 4d": 2, "the rest": 2}, "shares_of_the_lowest_empty_state_percent": {"Zr 4d": 69, "S 3p": 14, "the rest": 18}}, "structure": {"cell": {"a": 3.554, "b": 12.147, "c": 12.218}, "sites": [["Mg", "8f", 0, 0.3749, 0.0656], ["Zr", "4c", 0, 0.1226, 0.25], ["S", "4a", 0, 0, 0], ["S", "4c", 0, 0.4695, 0.25], ["S", "8f", 0, 0.2796, 0.6214]], "relaxed_in": "r²SCAN", "starting_structure": "a calculated one from the Alexandria database"}, "ground_state": {"method": "r²SCAN", "program": "our DFT code", "energy_above_hull_meV_per_atom": 67, "magnetic_order": "none"}, "notes_on_the_results": {"notes": ["Part of Zr 4d lies far down, among the s bands, which pull its lower mark down to −10.3 eV, and can pull its centre too, which comes out at −3.72 eV, so neither is given as a value.", "The remaining notes are on the crystal's structure and ground state.", "At its size, the gap in r²SCAN is typically 20 to 40% too narrow, by our tests, and can be under half the real one."]}, "run_times": {"this_property": ["Our DFT code, r²SCAN single point with density of states (14 atoms, 243 k-points, 1,280-point k-mesh for the density of states): 23 s on 16 vCPUs (AMD EPYC)."]}}